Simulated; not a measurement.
{"formula": "Ti(HAsO4)2·H2O", "space_group": "P2_1/c", "property": "electric field gradients and quadrupole couplings", "method": {"name": "r²SCAN+rVV10", "program": "dft", "known_error": "In our tests on 74 crystals, 83 quadrupole couplings of various elements lay typically 10% from the measured ones, and within 25% four times in five, though small ones can be far off."}, "notes": ["The gradients are for atoms at rest. Vzz is the tensor's principal value of largest size. A coupling is the size of eQVzz/h, for the isotope's tabulated quadrupole moment Q (Stone, IAEA, INDC(NDS)-0833, 2021). A site's number counts its element's sites in the structure's order.", "Our tests had no ²H. Where water or a CH₃, NH₃ or NH₄ group turns, a measured coupling is an average, and can be far smaller.", "The remaining notes are on the crystal's structure and ground state.", "In a wide-gap oxide of Ti, V, Nb, Ta, Mo or W, the gap in r²SCAN+rVV10 is typically 0 to 15% below the measured edge of absorption, by our tests."], "caution": "Some of these results are doubtful; see the notes after them.", "structure": {"cell": {"a": 8.738, "b": 5.05, "c": 16.184, "beta": 110.43}, "sites": [["Ti", "4e", 0.2422, 0.2428, 0.4893], ["H", "4e", 0.1597, 0.0774, 0.2411], ["H", "4e", 0.2007, 0.6093, 0.2539], ["H", "4e", 0.3072, 0.716, 0.831], ["H", "4e", 0.4265, 0.7365, 0.732], ["As", "4e", 0.001, 0.7419, 0.3902], ["As", "4e", 0.4688, 0.7379, 0.6016], ["O", "4e", 0.0488, 0.0612, 0.4121], ["O", "4e", 0.0979, 0.2455, 0.2223], ["O", "4e", 0.131, 0.1237, 0.065], ["O", "4e", 0.1691, 0.5531, 0.4134], ["O", "4e", 0.2625, 0.7257, 0.767], ["O", "4e", 0.3009, 0.5754, 0.0589], ["O", "4e", 0.3684, 0.1314, 0.416], ["O", "4e", 0.4381, 0.0773, 0.0666], ["O", "4e", 0.476, 0.2443, 0.7865]], "relaxed_in": "r²SCAN+rVV10", "starting_structure": "a calculated one from the Materials Project"}, "values": {"sites": {"Ti": {"Vzz_1e21_V_per_m2": -0.43, "asymmetry": 0.67, "isotope": "49Ti", "quadrupole_coupling_size_MHz": 2.56, "highest_NQR_line_MHz": 0.522}, "H1": {"Vzz_1e21_V_per_m2": 2.99, "asymmetry": 0.15, "isotope": "2H", "quadrupole_coupling_size_MHz": 0.207, "highest_NQR_line_MHz": 0.163}, "H2": {"Vzz_1e21_V_per_m2": 3.76, "asymmetry": 0.11, "isotope": "2H", "quadrupole_coupling_size_MHz": 0.26, "highest_NQR_line_MHz": 0.202}, "H3": {"Vzz_1e21_V_per_m2": 3.9, "asymmetry": 0.1, "isotope": "2H", "quadrupole_coupling_size_MHz": 0.27, "highest_NQR_line_MHz": 0.209}, "H4": {"Vzz_1e21_V_per_m2": 2.91, "asymmetry": 0.15, "isotope": "2H", "quadrupole_coupling_size_MHz": 0.201, "highest_NQR_line_MHz": 0.158}, "As1": {"Vzz_1e21_V_per_m2": 3.35, "asymmetry": 0.22, "Vzz_axis": "towards a neighbouring O", "isotope": "75As", "quadrupole_coupling_size_MHz": 25.2, "highest_NQR_line_MHz": 12.7}, "As2": {"Vzz_1e21_V_per_m2": 2.01, "asymmetry": 0.59, "Vzz_axis": "at 42° to its shortest bond (to O)", "isotope": "75As", "quadrupole_coupling_size_MHz": 15.1, "highest_NQR_line_MHz": 7.98}, "O1": {"Vzz_1e21_V_per_m2": 12.9, "asymmetry": 0.07, "isotope": "17O", "quadrupole_coupling_size_MHz": 8.01, "highest_NQR_line_MHz": 2.4}, "O2": {"Vzz_1e21_V_per_m2": -13.3, "asymmetry": 0.88, "isotope": "17O", "quadrupole_coupling_size_MHz": 8.24, "highest_NQR_line_MHz": 2.22}, "O3": {"Vzz_1e21_V_per_m2": 13.3, "asymmetry": 0.18, "isotope": "17O", "quadrupole_coupling_size_MHz": 8.24, "highest_NQR_line_MHz": 2.46}, "O4": {"Vzz_1e21_V_per_m2": 13.1, "asymmetry": 0.18, "isotope": "17O", "quadrupole_coupling_size_MHz": 8.13, "highest_NQR_line_MHz": 2.42}, "O5": {"Vzz_1e21_V_per_m2": -13.3, "asymmetry": 0.85, "isotope": "17O", "quadrupole_coupling_size_MHz": 8.23, "highest_NQR_line_MHz": 2.23}, "O6": {"Vzz_1e21_V_per_m2": 13.0, "asymmetry": 0.14, "isotope": "17O", "quadrupole_coupling_size_MHz": 8.06, "highest_NQR_line_MHz": 2.41}, "O7": {"Vzz_1e21_V_per_m2": 12.9, "asymmetry": 0.17, "isotope": "17O", "quadrupole_coupling_size_MHz": 7.98, "highest_NQR_line_MHz": 2.38}, "O8": {"Vzz_1e21_V_per_m2": 13.2, "asymmetry": 0.23, "isotope": "17O", "quadrupole_coupling_size_MHz": 8.15, "highest_NQR_line_MHz": 2.42}, "O9": {"Vzz_1e21_V_per_m2": -13.6, "asymmetry": 0.95, "isotope": "17O", "quadrupole_coupling_size_MHz": 8.39, "highest_NQR_line_MHz": 2.24}}}, "ground_state": {"method": "r²SCAN+rVV10", "program": "dft", "energy_above_hull_meV_per_atom": 0, "magnetic_order": "none"}, "notes_on_the_results": {"notes": ["By Löwdin's projections, As1's p orbital along the axis of Vzz holds 0.65 electrons, and the two across it 0.65 each on average; As2's p orbital along the axis of Vzz holds 0.65 electrons, and the two across it 0.65 each on average. These counts move charge from anions to cations, so they compare only between sites with like neighbours, and to about 0.03 electron. In our tests an imbalance of under 0.2 electron followed the gradient poorly.", "Where the asymmetry is near 1, Vzz's sign and axis say little."]}, "run_times": {"this_property": ["r²SCAN+rVV10 single point with electric field gradients (64 atoms, 60 k-points): 35 s on 16 vCPUs (AMD EPYC).", "r²SCAN+rVV10 single point (64 atoms, 60 k-points): 56 s on 16 vCPUs (AMD EPYC).", "Together these used 24 vCPU-minutes."]}}